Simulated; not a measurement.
{"formula": "KMn(SeO4)2", "space_group": "P-1", "property": "phonon spectrum", "method": {"name": "harmonic phonons by finite displacements in r²SCAN", "program": "The DFT code for the forces and phonopy 4.13 for the interpolation, with our own scripts for the force constants and sums", "known_error": "In our tests of r²SCAN on magnetic insulators, mostly with a U, the highest optical frequency at Γ, without any longitudinal shift, was typically 1% from the measured one and at worst 35% (17 crystals), and the entropy, which lacks the spins' part, up to 22% too low (4)."}, "notes": ["The force constants are from frozen waves at 8 distinct wavevectors, on a superlattice that is at least 9 Å across.", "The LO–TO splitting is from Born charges and ε∞ found by perturbation theory with PBEsol+U, on the crystal as relaxed in PBEsol+U, with a U of 3.9 eV on Mn, so the longitudinal modes and the highest frequency are less sure than the rest.", "The optical frequencies at Γ are without the shift of the longitudinal modes.", "The sums over the modes are given whether or not the crystal survives to each temperature, and leave out anharmonicity, thermal expansion and the spins' part.", "An instability between the calculated wavevectors could be missed, as could a weak one to a uniform strain.", "The Debye temperature is that of a Debye spectrum with the same mean frequency, and can lie far from the usual one, which rests on the sound waves.", "The dispersion's lines are in the reciprocal axes of the conventional cell, and run from Γ up to the wave that doubles the primitive cell. A point with * is interpolated, which is least sure for the lowest branches, and can make a real mode imaginary. At ζ = 0 the longitudinal modes have their shift for that direction. On a superlattice under 10 Å across, a low mode with * can be off by half or more, as one was in our test of HfVGe. Here the interpolation may well make the lowest modes too soft.", "Wavevectors q are in the reciprocal axes of the conventional cell.", "The remaining notes are on the crystal's structure and ground state.", "r²SCAN can choose the wrong magnetic order, or give one to a crystal that really has none."], "caution": "Some of these results are doubtful; see the notes after them.", "structure": {"cell": {"a": 4.838, "b": 5.012, "c": 7.95, "alpha": 83.02, "beta": 85.35, "gamma": 68.09}, "sites": [["K", "1a", 0, 0, 0], ["Mn", "1b", 0, 0, 0.5], ["Se", "2i", 0.3846, 0.3709, 0.2958], ["O", "2i", 0.2372, 0.2331, 0.4646], ["O", "2i", 0.2435, 0.7758, 0.6859], ["O", "2i", 0.2788, 0.7183, 0.311], ["O", "2i", 0.3149, 0.3054, 0.1135]], "relaxed_in": "r²SCAN", "starting_structure": "a calculated one from the Materials Project"}, "values": {"has_imaginary_modes": null, "highest_frequency_cm-1": 968, "optical_frequencies_at_gamma_cm-1": [72, 74, 87, 107, 120, 127, 141, 145, 173, 194, 201, 218, 274, 278, 325, 327, 343, 364, 366, 380, 385, 413, 461, 499, 525, 726, 750, 816, 832, 861, 863, 932, 964], "highest_longitudinal_frequency_at_gamma_cm-1": 968, "frequencies_at_zone_boundary_cm-1": {"q = (1/2, 1/2, 1/2)": [16, 86, 87, 96, 98, 112, 112, 118, 124, 141, 167, 181, 187, 199, 229, 235, 265, 289, 321, 336, 350, 379, 387, 393, 434, 484, 485, 550, 757, 777, 812, 853, 866, 896, 940, 952], "q = (0, 1/2, 0)": [29, 64, 74, 94, 97, 113, 117, 122, 124, 160, 176, 180, 202, 204, 218, 248, 272, 305, 323, 348, 361, 374, 387, 399, 418, 478, 482, 532, 725, 756, 823, 848, 865, 909, 943, 947], "q = (0, 0, 1/2)": [34, 35, 36, 53, 75, 90, 99, 115, 127, 138, 170, 176, 197, 203, 217, 269, 279, 326, 333, 344, 366, 367, 380, 391, 413, 463, 499, 544, 726, 751, 832, 832, 863, 864, 966, 966], "q = (0, 1/2, 1/2)": [43, 75, 75, 83, 104, 104, 117, 127, 137, 149, 176, 184, 189, 207, 217, 253, 271, 304, 325, 347, 363, 374, 383, 398, 415, 479, 487, 531, 725, 756, 815, 850, 867, 906, 945, 947], "q = (1/2, 0, 0)": [50, 74, 82, 88, 100, 101, 123, 135, 154, 164, 173, 176, 202, 215, 226, 242, 272, 297, 309, 352, 361, 362, 381, 383, 417, 487, 489, 540, 759, 798, 826, 840, 861, 891, 941, 943], "q = (1/2, 0, 1/2)": [60, 78, 83, 86, 100, 114, 126, 130, 153, 153, 170, 180, 193, 218, 224, 243, 274, 296, 313, 352, 357, 362, 382, 383, 413, 490, 492, 539, 761, 802, 822, 840, 861, 887, 942, 944], "q = (1/2, 1/2, 0)": [60, 66, 67, 93, 105, 112, 113, 118, 124, 144, 164, 180, 187, 198, 235, 235, 265, 286, 324, 337, 346, 380, 388, 392, 436, 482, 491, 548, 758, 778, 808, 853, 867, 900, 944, 947]}, "dispersion_cm-1": {"(ζ, 0, 0)": {"ζ = 0": [0, 0, 0, 72, 80, 87, 107, 121, 127, 141, 146, 174, 195, 207, 218, 274, 307, 325, 338, 343, 366, 377, 379, 392, 413, 464, 499, 526, 726, 815, 832, 840, 863, 882, 932, 964], "ζ = 1/4*": [43, 58, 79, 84, 90, 97, 103, 126, 135, 146, 157, 179, 200, 209, 222, 255, 294, 311, 320, 351, 361, 370, 377, 387, 436, 446, 516, 526, 743, 808, 830, 839, 861, 887, 934, 956], "ζ = 1/2": [50, 74, 82, 88, 100, 101, 123, 135, 154, 164, 173, 176, 202, 215, 226, 242, 272, 297, 309, 352, 361, 362, 381, 383, 417, 487, 489, 540, 759, 798, 826, 840, 861, 891, 941, 943]}, "(0, ζ, 0)": {"ζ = 0": [0, 0, 0, 72, 80, 90, 107, 121, 127, 141, 146, 173, 194, 218, 241, 274, 289, 325, 330, 343, 364, 366, 379, 396, 413, 470, 499, 525, 726, 755, 832, 845, 863, 901, 939, 964], "ζ = 1/4*": [39, 43, 69, 80, 85, 98, 112, 126, 130, 143, 154, 180, 198, 216, 223, 263, 282, 312, 327, 344, 365, 372, 385, 396, 414, 473, 491, 530, 725, 756, 826, 848, 863, 905, 939, 957], "ζ = 1/2": [29, 64, 74, 94, 97, 113, 117, 122, 124, 160, 176, 180, 202, 204, 218, 248, 272, 305, 323, 348, 361, 374, 387, 399, 418, 478, 482, 532, 725, 756, 823, 848, 865, 909, 943, 947]}, "(0, 0, ζ)": {"ζ = 0": [0, 0, 0, 72, 74, 87, 107, 121, 127, 141, 162, 179, 194, 201, 218, 274, 278, 325, 332, 343, 366, 367, 379, 392, 413, 462, 499, 541, 726, 751, 831, 832, 863, 863, 964, 964], "ζ = 1/4*": [21, 23, 35, 51, 82, 89, 103, 116, 128, 139, 166, 178, 196, 202, 217, 272, 279, 326, 332, 343, 366, 367, 380, 392, 413, 462, 499, 543, 726, 751, 831, 832, 862, 864, 965, 965], "ζ = 1/2": [34, 35, 36, 53, 75, 90, 99, 115, 127, 138, 170, 176, 197, 203, 217, 269, 279, 326, 333, 344, 366, 367, 380, 391, 413, 463, 499, 544, 726, 751, 832, 832, 863, 864, 966, 966]}}, "density_of_states": {"bin_width_cm-1": 50, "percent_of_modes": [3, 11, 13, 9, 7, 5, 7, 11, 3, 3, 5, 0, 0, 0, 2, 3, 4, 7, 4, 2]}, "mean_frequency_cm-1": 381, "mean_frequency_by_element_cm-1": {"K": 107, "Mn": 270, "Se": 332, "O": 441}, "debye_temperature_of_the_mean_frequency_K": 731, "widest_gap_cm-1": 175, "branch_groups": [{"branches": 24, "range_cm-1": [0, 402], "kinetic_energy_percent": {"O": 59, "Se": 18, "K": 12, "Mn": 10}}, {"branches": 4, "range_cm-1": [413, 550], "kinetic_energy_percent": {"O": 74, "Mn": 13, "Se": 13}}, {"branches": 6, "range_cm-1": [725, 909], "kinetic_energy_percent": {"O": 87, "Se": 12}}, {"branches": 2, "range_cm-1": [932, 968], "kinetic_energy_percent": {"O": 80, "Se": 20}}], "zero_point_energy_meV_per_atom": 70.9, "vibrational_free_energy_meV_per_atom": {"50 K": 70, "100 K": 68, "200 K": 56, "298 K": 37, "600 K": -56, "1000 K": -235}, "vibrational_entropy_J_per_K_mol_atoms": {"50 K": 2.4, "100 K": 7.0, "200 K": 15.3, "298 K": 22.0, "600 K": 36.6, "1000 K": 48.5}, "isochoric_heat_capacity_J_per_K_mol_atoms": {"50 K": 4.3, "100 K": 9.1, "200 K": 15.1, "298 K": 18.4, "600 K": 22.6, "1000 K": 24.0}, "isochoric_specific_heat_at_298_K_J_per_g_K": 0.582, "mean_on_site_force_constant_N_per_m": {"K": 31, "Mn": 306, "Se": 906, "O": 261}, "rms_displacement_along_one_axis_at_298_K_Å": null, "rms_displacement_along_one_axis_at_0_K_Å": null, "rms_displacement_by_axis_at_298_K_Å": null}, "ground_state": {"method": "r²SCAN", "program": "dft", "energy_above_hull_meV_per_atom": 33, "magnetic_order": "antiferromagnetic"}, "notes_on_the_results": {"notes": ["No mode is imaginary at the wavevectors that were calculated. Between them the interpolation dips to 20i cm⁻¹ in a few modes, which is probably its own error. Calculated directly at q = (1/5, 1/5, 2/5), where it gave 18i, the lowest mode is 27 cm⁻¹.", "The mode of 16 cm⁻¹ at q = (1/2, 1/2, 1/2) is within the calculation's noise of zero, and so might be imaginary.", "The zone's boundary is listed only where a wave doubles the cell. The softest mode there has 58% of its kinetic energy on O and 37% on K. K moves furthest.", "The displacements are unsettled and may be far off, and the sums at 50 to 200 K are less sure than the rest, since they rest on the longest waves, which the interpolation makes too soft.", "The forces are those of its calculated antiferromagnetic order at 0 K.", "The remaining notes are on the crystal's structure and ground state.", "Without a U, the gap in r²SCAN of a compound with moments on an open d shell can be several times too narrow."]}, "run_times": {"this_property": ["r²SCAN single point, 198 runs (spin-polarised): from 11 s (24 atoms, 72 k-points) to 2.4 min (120 atoms, 18 k-points) on 16 vCPUs (AMD EPYC), summing to 2.2 h.", "PBEsol+U single point, 3 runs (24 atoms, spin-polarised): from 10 s (36 k-points) to 24 s (112 k-points) on 16 vCPUs (AMD EPYC), summing to 44 s.", "PBEsol+U single point, 2 runs (24 atoms, 18 k-points, spin-polarised, light settings): 15 to 21 s each on 4 vCPUs (AMD EPYC).", "PBEsol+U search for the lowest filling of the orbitals, 2 runs (24 atoms, 8 k-points, spin-polarised, light settings): 11 to 12 s each on 4 vCPUs (AMD EPYC).", "PBEsol+U relaxation (24 atoms, 36 k-points, spin-polarised, 9 steps): 24 s on 16 vCPUs (AMD EPYC).", "PBEsol+U single point with band energies, 2 runs (24 atoms, 112 k-points, spin-polarised): 25 s (bands at 46 k-points) and 36 s (bands at 125 k-points) on 16 vCPUs (AMD EPYC).", "PBEsol+U DFPT permittivity and Born charges with their ground state (24 atoms, 64 k-points, further k-points of its own for the field's response, spin-polarised): 72 s on 16 vCPUs (AMD EPYC).", "phonopy, phonon spectrum and thermal properties from given force constants (12 atoms): 14 s on 4 vCPUs (Intel Xeon).", "phonopy, phonon density of states from given force constants (12 atoms): 6 s on 4 vCPUs (Intel Xeon).", "phonopy, phonon dispersion from given force constants (12 atoms): 1 s on 4 vCPUs (Intel Xeon).", "Together these used 36 vCPU-hours."]}}